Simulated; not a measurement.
{"formula": "Ba2AgAu4Zn3", "space_group": "P-4m2", "property": "orbital make-up of the electronic states", "method": {"name": "r²SCAN, with Löwdin's projections of the states", "program": "our DFT code", "known_error": "In our tests on 61 crystals, our DFT code and VASP agreed within 0.05 eV on a centre and 1 point on a share nine times in ten, but another choice of orbitals often changes a share by 10 to 60% of itself, and typically moves a centre by 0.1 eV, or by 0.3 for an early metal's d and 0.7 for a metal's p."}, "notes": ["Our DFT code projects the states on free atoms' orbitals, made orthogonal by Löwdin's method, and our own script averages over energy, so counts and shares are approximate.", "A shell's centre is the mean energy of the middle 80% of its filled states, over all its element's atoms, and its marks are the means around their 10% and 90% points. Its count includes its share of the bonds, so a formally empty shell has one too.", "In our tests against measurement (in arXiv:1505.05245 and arXiv:2007.11150), r²SCAN put the d states of Zn and Cd 1.6 to 3.2 eV too high.", "Energies are from the Fermi level, and states are counted down to −12 eV, or −17 for Ba 5p and Zn 3d. A shell may have gaps between its marks, so its centre is a mean and needn't be a level. Weight in a distant band can pull a mark far out, and the centre too.", "Densities of states are of both spins, and are converged to about 5%, except beside narrow peaks and in dips. Those at the Fermi level are averaged over about 0.1 eV, so beside a steep edge they take in its tail.", "The empty d shell of Ba is projected on for the shares, and not for the counts.", "The d shell of Ba is wide enough to take in part of the neighbours' states, so its weight at the Fermi level can be too high.", "These states are calculated without spin–orbit coupling, which would split Au 5d and Ba 5p."], "caution": "Some of these results are doubtful; see the notes after them.", "structure": {"cell": {"a": 4.756, "c": 10.24}, "sites": [["Ba", "2g", 0, 0.5, 0.2528], ["Ag", "1a", 0, 0, 0], ["Au", "1c", 0.5, 0.5, 0.5], ["Au", "1d", 0, 0, 0.5], ["Au", "2g", 0, 0.5, 0.8634], ["Zn", "1b", 0.5, 0.5, 0], ["Zn", "2g", 0, 0.5, 0.61]], "relaxed_in": "r²SCAN", "starting_structure": "a calculated one from the Alexandria database"}, "values": {"filled_shells": {"Ba 5p": {"electrons_per_atom": 6.0, "centre_eV": -13.85, "lower_mark_eV": -13.9, "upper_mark_eV": -13.6}, "Ag 4d": {"electrons_per_atom": 9.9, "centre_eV": -4.76, "lower_mark_eV": -5.7, "upper_mark_eV": -3.3}, "Au 5d": {"electrons_per_atom": 9.8, "centre_eV": -4.65, "lower_mark_eV": -6.0, "upper_mark_eV": -3.7}, "Zn 3d": {"electrons_per_atom": 10.0, "centre_eV": -7.51, "lower_mark_eV": -7.7, "upper_mark_eV": -6.9}}, "states_at_the_fermi_level_per_eV_per_atom": 0.41, "mean_states_per_eV_per_atom_in_ranges_from_the_fermi_level": {"−1.5 to 0 eV": 0.29, "−0.3 to 0 eV": 0.38, "0 to 0.3 eV": 0.42, "0 to 1.5 eV": 0.52}, "shares_at_the_fermi_level_percent": {"Ba 5d": 29, "Au 5d": 6, "Ag 4d": 1, "the rest": 64}, "states_at_the_fermi_level_per_eV_per_atom_of_its_element": {"Ba 5d": 0.6, "Ag 4d": 0.033, "Au 5d": 0.056, "Zn 3d": 0.005}}, "ground_state": {"method": "r²SCAN", "program": "our DFT code", "energy_above_hull_meV_per_atom": 30, "magnetic_order": "none"}, "notes_on_the_results": {"notes": ["Within 1.5 eV of the Fermi level the density of states, per eV and atom and averaged over about 0.1 eV, is highest (0.68) at +0.75 eV. Within 1.5 eV of the Fermi level it is lowest (0.21) at −0.80 eV.", "The rest of the states lies in shells that aren't named, such as most elements' outer s, or in no orbital, as between the atoms. At the Fermi level it is so large that the named shells are a poor description. Most metals' empty p shells aren't projected on, so their neighbours' counts and shares take in part of that weight."]}, "run_times": {"this_property": ["Our DFT code, r²SCAN single point with density of states, 2 runs (10 atoms, 256 k-points, 1,372-point k-mesh for the density of states): 40 to 42 s each on 16 vCPUs (AMD EPYC).", "Of these, the runs added for the analysis of the shells (methods run: r²SCAN) used 11 vCPU-minutes.", "Of these, the runs added for the analysis of the Fermi level (methods run: r²SCAN) used 11 vCPU-minutes.", "A calculation may also rest on runs that weren't added for it."]}}